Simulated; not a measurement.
{"formula": "TiH2", "space_group": "Fm-3m", "property": "relaxed structure and ground state", "method": {"name": "revPBE+D3", "program": "dft", "in_general": "The crystal is relaxed with density functional theory in a plane-wave PAW code, using revPBE+D3, with spin. That is revPBE, a GGA functional, with the D3(BJ) correction for dispersion forces. DFT starts from a learned potential's guess (PET-MAD or PET-OMat) where that lies near the starting structure, and from the starting structure too where the guess goes far. A few collinear magnetic orders are tried wherever a moment survives, and the relaxation keeps the starting symmetry unless such an order lowers it. All this is at 0 K, for perfectly ordered crystals, without zero-point energy, spin–orbit coupling or a Hubbard U."}, "values": {"volume_Å3_per_atom": 6.68, "density_g_per_cm3": 4.13, "formation_energy_eV_per_atom": -0.561, "band_gap_eV": 0.0, "magnetic_order": "none"}, "structure": {"cell": {"a": 4.312}, "sites": [["Ti", "4a", 0, 0, 0], ["H", "8c", 0.25, 0.25, 0.25]], "relaxed_in": "revPBE+D3", "starting_structure": "a calculated one from the Materials Project", "before_relaxation": {"space_group": "Fm-3m", "cell": {"a": 4.409}, "sites": [["Ti", "4a", 0, 0, 0], ["H", "8c", 0.25, 0.25, 0.25]]}}, "measured": ["Measured at an unlisted temperature, in space group I4/mmm: a = 3.193 Å and c = 4.267 Å (Yakel, Acta Crystallographica 11, 46, 1958; COD 2310984). That crystal had deuterium in place of hydrogen. The relaxed volume is 7.8% smaller. The relaxed crystal is more symmetric than the measured one: its cell's shape differs by strains of up to 3.8%."], "notes_on_the_results": {"notes": ["Relaxed TiH₂: space group Fm-3m, 3 atoms in the primitive cell, 6.68 Å³ per atom, 4.13 g/cm³", "Neighbours: Ti has 8 H at 1.87 Å and 12 Ti at 3.05 Å [TiH₈ cube]. H has 4 Ti at 1.87 Å.", "Formation energy: −0.561 eV per atom, from ω-Ti (space group P6/mmm; revPBE+D3 puts this form 19 meV per atom lower than hcp Ti) and H₂ molecules.", "Magnetism: no moments. No lower state came from starting with parallel or opposed spins.", "Band gap (revPBE+D3): none, so it is a metal. The density of states at the Fermi level, averaged over about 0.1 eV, is 0.64 per eV per atom."]}, "run_times": {"this_calculation": ["The learned potential PET-MAD, first guess at the structure, which DFT may not use (3 atoms): 11 s on 4 vCPUs (AMD EPYC).", "revPBE+D3 single point, 7 runs: from 2 s (3 atoms, 432 k-points, spin-polarised) to 3 s (6 atoms, 864 k-points, spin-polarised, light settings) on 4 vCPUs (AMD EPYC), summing to 15 s.", "revPBE+D3 relaxation, 2 runs (3 atoms): 3 s (12×12×12 k-mesh, 6 steps) and 4 s (22×22×22 k-mesh, 4 steps) on 4 vCPUs (AMD EPYC).", "revPBE+D3 single point with band energies (3 atoms, 13×13×13 k-mesh, bands at 298 k-points): 2 s on 4 vCPUs (AMD EPYC).", "s-dftd3, D3 dispersion energies at several volumes (3 atoms): 1 s on 4 vCPUs (AMD EPYC).", "Together these used 2.4 vCPU-minutes."]}}